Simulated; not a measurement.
{"subject": "A step of wet etching: the Si–Si bond of SiH₂(SiH₃)–SiH₃, attacked in water by HF with acetic acid, with 3 further water molecules", "context": "The cluster is a free molecule that stands for one site of silicon, with no lattice to hold it. The etchant is met in HF diluted with acetic acid. Clusters and etchants are crossed systematically, so this needn't be a workable etch, and one step's rate isn't a film's etch rate.", "cluster_smiles": "[SiH3][SiH2:1][SiH3:2]", "etchant_smiles": "[FH:3].CC(O)=O", "numbered_atoms": "1 is the centre, 2 leaves it, and 3 or an atom like it attacks. Protons on N, O, S and halogens are free to move, so the names are of the starting forms.", "total_charge": 0, "method": {"search": "A learned potential (OrbMol-v2), with a correction for the solvent that we fitted to DFT, searched at random for the complexes, intermediates and saddles, with protons passing directly or by way of the other molecules. It kept only paths on which the named etchant breaks the named bond, though a water may bind the centre too, and which leave the cluster's other bonds whole. So an attack by another of the molecules, on another bond or on a capping group may be faster. Most of that search ran on a quicker network that we taught to copy the potential, which then refined the lowest. All structures are closed shells, so no path by way of radicals, or of the solid's own electrons and holes, was searched.", "structures_and_vibrations": "B3LYP-D4 in PySCF, in a C-PCM continuum of water with SMD's radii (but at least 2 Å for metals), then converged the lowest candidates, followed each saddle downhill to both its ends by relaxations in short steps, and gave the vibrations, by differences of its forces. Its basis is def2-SVP on H to F, and def2-TZVP on heavier atoms without the main groups' f functions, with diffuse functions on N, chalcogens and halogens. Every structure, vibration and energy here is from DFT or beyond. ", "energies": "Final energies are single points by PySCF, in the def2-TZVPD basis with density fitting, in SMD's continuum of water at 25 °C, with SMD18's radii for Br and I and at least 2 Å for each metal. Elements past Kr have def2's scalar-relativistic core potentials, and there is no other relativity, no spin–orbit coupling and no counterpoise correction. The second continuum is C-PCM, with 1.2 times the van der Waals radii (1.32 Å for H, and at least 2.4 Å for metals) and no surface tensions. The values in a vacuum are on the same structures. There most ions with two or more negative charges don't bind their last electrons, which only the basis holds in. CCSD(T) is a composite estimate of its basis limit in a vacuum, with ωB97M-V's solvation energy added: Hartree–Fock in quadruple zeta, MP2's correlation extrapolated from triple and quadruple zeta (both by PySCF), and Psi4's DLPNO-CCSD(T) less its local MP2 in triple zeta, with its normal cut-offs, but for a tight one on pairs and looser ones on triples. The bases are jun-cc-pV(n+d)Z for H, B to F and Al to Cl, cc-pwCVnZ for the d block, and aug-cc-pwCVnZ less its highest diffuse shell for the heavier p block, with core potentials from Cu on. The d block's outer cores and the heavier p block's d shells are correlated, and other cores are frozen. On 14 small reactions of ours, the local approximation was 0.014 eV (0.6% of their mean size) from canonical CCSD(T) on average, and at most 0.04 eV (3%), and bound every complex a little too weakly.", "charges_and_bond_orders": "Charges, Wiberg's bond orders (both in intrinsic atomic orbitals) and frontier levels are ωB97M-V's in SMD. Atoms are numbered by their lines in that point's own structure, and angles are in degrees.", "free_energies": "A free energy adds to each method's energy the zero-point and thermal terms of a rigid rotor and harmonic oscillator, with Grimme's free-rotor entropy for soft modes, at 1 mol/L. Each state is the lowest arrangement that was found for it, with no symmetry number or entropy of conformers, so values are for one bond. Changes of conformer and of hydrogen bonds, the moves of protons away from an intermediate's centre or within the reactants' and products' complexes, and a metal's uptake of water are all taken to be fast.", "barriers_and_rates": "The barrier is the largest rise in free energy along the path, from the separate reactants, their complex, or any intermediate that is reached before that rise's top. B3LYP-D4, with estimated thermal terms, judges which minima off the path are so reached. But where such a minimum seemed deep enough to raise the barrier, and its way in lay within about 30 kJ/mol of that top, ωB97M-V at 25 °C settles it for all methods. Every method's barrier is along the path that is lowest by ωB97M-V, which needn't be its own lowest. Rates are Eyring's, with no tunnelling or recrossing. The continuum is that of pure water at 25 °C at every temperature, which is a rough stand-in for a hot or concentrated bath, and its own entropy is counted in the energy. Bringing molecules together costs a gas's entropy here, so a barrier from the separate reactants probably grows too fast with temperature, by roughly 15 kJ/mol in 100 K, and these rates give no reliable activation energy."}, "known_errors": "These calculations missed their check against measurements, in every method. On 31 measured rates of molecules in water, ωB97M-V's barriers are 13 kJ/mol (17%) off on average, which is over a hundredfold in rate. It orders 49 of 53 clearly different pairs of molecules' rates rightly, but its differences are about as far off as the measured ones are large. Against 19 etch rates of Si, Ge and their compounds, each taken as one site's barrier, it's 27 kJ/mol (30%) off, and orders only 16 of 21 clear pairs rightly, so it doesn't predict selectivities. Its 22 activation energies are 30 kJ/mol (51%) too low on average. No molecule tested an oxidation, fluoride's attack on Si, or any bond of Si or Ge but Si–O, and nothing tested HfO₂, ZrO₂, a low-k film or any III–V compound but AlN. For Si–Si and Si–H bonds, ωB97M-V's barriers are 4 kJ/mol (5%) off on average against five etch rates of silicon, in baths with no oxidant. In our own tests, three new searches in place of the one, with an earlier and less thorough way of following them up, moved 102 barriers by 4 kJ/mol (6%) on average, 13 of them by over 10, and by at most 26. Converging and vibrating the structures again in a triple-zeta basis on every atom moved 21 smaller cases' barriers by 1.2 kJ/mol (1.4%) on average, and by at most 4. The forces leave out the grid's response. Adding it, on a finer grid, moved 34 structures' free energies by 0.3 kJ/mol on average (0.4% of a typical barrier), and by at most 3.", "separate_reactants": {"about": "The zero of every level is the cluster alone at 1 mol/L, and the etchant together with its waters at 1 mol/L, each in the continuum. That leaves out the coming together of C₂H₄O₂ and HF from a dilute bath, whose free energy is +5 kJ/mol by ωB97M-V at 1 mol/L, from three waters round each.", "cluster": {"centre": "Si2", "centre's_charge": 0.2, "centre's_neighbours": [{"atoms": "Si2–Si3", "group": "SiH₃, which leaves", "length_ang": 2.348, "bond_order": 1.01, "charge": 0.4}, {"atoms": "Si2–Si1", "group": "SiH₃", "length_ang": 2.347, "bond_order": 1.01, "charge": 0.4, "angle_from_the_leaving_atom": 111}, {"atoms": "Si2–H7", "group": "H", "length_ang": 1.489, "bond_order": 0.96, "charge": -0.11, "angle_from_the_leaving_atom": 110}, {"atoms": "Si2–H8", "group": "H", "length_ang": 1.489, "bond_order": 0.96, "charge": -0.11, "angle_from_the_leaving_atom": 110}], "highest_filled_eV": -9.796, "lowest_empty_eV": 1.121}, "etchant_with_its_waters": {"molecules": "C₂H₄O₂ + HF + 3 H₂O", "highest_filled_eV": -10.749}}, "mechanism": "associative: the centre takes a new group, and the bond breaks afterwards", "lowest_path_found": [{"point": "the reactants' complex", "molecules": "C₂H₄O₂ + Si₃H₈ + HF + 3 H₂O", "free_energy_at_25_C_kJ_per_mol": {"ωB97M-V": 27.3, "PBE0-D3(BJ)": 27.9, "r²SCAN-D4": 30.9, "LC-ωPBE-D3(BJ)": 24.8, "ωB97M-V in C-PCM": 37.3}, "energy_without_thermal_terms_by_ωB97M-V_kJ_per_mol": -22.2, "centre": "Si2", "centre's_charge": 0.2, "centre's_neighbours": [{"atoms": "Si2–Si3", "group": "SiH₃, which leaves", "length_ang": 2.348, "bond_order": 1.0, "charge": 0.4}, {"atoms": "Si2–Si1", "group": "SiH₃", "length_ang": 2.347, "bond_order": 1.01, "charge": 0.39, "angle_from_the_leaving_atom": 110}, {"atoms": "Si2–H15", "group": "H", "length_ang": 1.485, "bond_order": 0.96, "charge": -0.11, "angle_from_the_leaving_atom": 109}, {"atoms": "Si2–H16", "group": "H", "length_ang": 1.489, "bond_order": 0.96, "charge": -0.11, "angle_from_the_leaving_atom": 109}], "imaginary_modes_counted_as_real_per_cm": ["21i", "13i"]}, {"point": "saddle 1", "what": "Between the two ends of its descents, Si2–F4 forms, H20 moves from F4 to O11, H27 moves from O7 to O9 and H30 moves from O11 to O8.", "unstable_mode_per_cm": "452i", "that_mode_mostly_changes": ["O9–H27", "O7–H27"], "free_energy_at_25_C_kJ_per_mol": {"ωB97M-V": 80.4, "PBE0-D3(BJ)": 79.9, "r²SCAN-D4": 75.2, "LC-ωPBE-D3(BJ)": 82.3, "ωB97M-V in C-PCM": 97.5}, "energy_without_thermal_terms_by_ωB97M-V_kJ_per_mol": 35.4, "note": "By ωB97M-V, with the thermal terms, it lies under a neighbouring minimum, and so is no barrier from that side.", "centre": "Si2", "centre's_charge": 0.5, "centre's_neighbours": [{"atoms": "Si2–Si3", "group": "SiH₃, which leaves", "length_ang": 2.455, "bond_order": 0.84, "charge": 0.2}, {"atoms": "Si2–Si1", "group": "SiH₃", "length_ang": 2.345, "bond_order": 0.97, "charge": 0.33, "angle_from_the_leaving_atom": 92}, {"atoms": "Si2–F4", "group": "F", "length_ang": 1.927, "bond_order": 0.26, "charge": -0.68, "hydrogen_bonds_accepted": 1, "angle_from_the_leaving_atom": 177}, {"atoms": "Si2–H15", "group": "H", "length_ang": 1.494, "bond_order": 0.89, "charge": -0.18, "angle_from_the_leaving_atom": 92}, {"atoms": "Si2–H16", "group": "H", "length_ang": 1.491, "bond_order": 0.91, "charge": -0.16, "angle_from_the_leaving_atom": 93}], "other_changing_bonds": [{"atoms": "O7–H27", "length_ang": 1.163, "bond_order": 0.46}, {"atoms": "O8–H30", "length_ang": 1.067, "bond_order": 0.57}, {"atoms": "O9–H27", "length_ang": 1.263, "bond_order": 0.36}, {"atoms": "O11–H30", "length_ang": 1.416, "bond_order": 0.25}]}, {"point": "intermediate 1", "what": "an adduct", "molecules": "Si₃H₈F⁻ + C₂H₄O₂ + H₃O⁺ + 2 H₂O", "free_energy_at_25_C_kJ_per_mol": {"ωB97M-V": 83.4, "PBE0-D3(BJ)": 83.9, "r²SCAN-D4": 83.1, "LC-ωPBE-D3(BJ)": 87.6, "ωB97M-V in C-PCM": 100.3}, "energy_without_thermal_terms_by_ωB97M-V_kJ_per_mol": 22.8, "centre": "Si2", "centre's_charge": 0.48, "centre's_neighbours": [{"atoms": "Si2–Si3", "group": "SiH₃, which leaves", "length_ang": 2.456, "bond_order": 0.84, "charge": 0.2}, {"atoms": "Si2–Si1", "group": "SiH₃", "length_ang": 2.346, "bond_order": 0.97, "charge": 0.33, "angle_from_the_leaving_atom": 92}, {"atoms": "Si2–F4", "group": "F", "length_ang": 1.931, "bond_order": 0.26, "charge": -0.68, "hydrogen_bonds_accepted": 1, "angle_from_the_leaving_atom": 177}, {"atoms": "Si2–H15", "group": "H", "length_ang": 1.491, "bond_order": 0.91, "charge": -0.17, "angle_from_the_leaving_atom": 91}, {"atoms": "Si2–H16", "group": "H", "length_ang": 1.49, "bond_order": 0.91, "charge": -0.16, "angle_from_the_leaving_atom": 94}]}, {"point": "saddle 2", "what": "Between the two ends of its descents, Si2–Si3 breaks and H27 moves from O10 to Si3.", "unstable_mode_per_cm": "694i", "that_mode_mostly_changes": ["Si3–H27", "O10–H27"], "free_energy_at_25_C_kJ_per_mol": {"ωB97M-V": 102.3, "PBE0-D3(BJ)": 108.6, "r²SCAN-D4": 102.1, "LC-ωPBE-D3(BJ)": 113.3, "ωB97M-V in C-PCM": 113.1}, "energy_without_thermal_terms_by_ωB97M-V_kJ_per_mol": 58.6, "centre": "Si2", "centre's_charge": 0.82, "centre's_neighbours": [{"atoms": "Si2–Si3", "group": "SiH₃, which leaves", "length_ang": 3.204, "bond_order": 0.17, "charge": -0.06}, {"atoms": "Si2–Si1", "group": "SiH₃", "length_ang": 2.348, "bond_order": 0.98, "charge": 0.35, "angle_from_the_leaving_atom": 82}, {"atoms": "Si2–F4", "group": "F", "length_ang": 1.679, "bond_order": 0.53, "charge": -0.6, "hydrogen_bonds_accepted": 1, "angle_from_the_leaving_atom": 170}, {"atoms": "Si2–H15", "group": "H", "length_ang": 1.482, "bond_order": 0.91, "charge": -0.15, "angle_from_the_leaving_atom": 68}, {"atoms": "Si2–H16", "group": "H", "length_ang": 1.472, "bond_order": 0.92, "charge": -0.16, "angle_from_the_leaving_atom": 82}], "other_changing_bonds": [{"atoms": "Si3–H27", "length_ang": 1.98, "bond_order": 0.39}, {"atoms": "O10–H27", "length_ang": 1.146, "bond_order": 0.49}], "other_imaginary_modes_counted_as_real_per_cm": ["53i"]}, {"point": "the products' complex", "molecules": "C₂H₄O₂ + Si₂H₅F + SiH₄ + 3 H₂O", "free_energy_at_25_C_kJ_per_mol": {"ωB97M-V": -56.4, "PBE0-D3(BJ)": -26.9, "r²SCAN-D4": -37.8, "LC-ωPBE-D3(BJ)": -41.6, "ωB97M-V in C-PCM": -50.3}, "energy_without_thermal_terms_by_ωB97M-V_kJ_per_mol": -100.5, "centre": "Si2", "centre's_charge": 0.89, "centre's_neighbours": [{"atoms": "Si2–Si3", "group": "SiH₄, which leaves", "length_ang": 4.288, "bond_order": 0, "charge": 0.57}, {"atoms": "Si2–Si1", "group": "SiH₃", "length_ang": 2.348, "bond_order": 0.98, "charge": 0.37}, {"atoms": "Si2–F4", "group": "F", "length_ang": 1.661, "bond_order": 0.56, "charge": -0.62, "hydrogen_bonds_accepted": 0}, {"atoms": "Si2–H15", "group": "H", "length_ang": 1.474, "bond_order": 0.92, "charge": -0.17}, {"atoms": "Si2–H16", "group": "H", "length_ang": 1.477, "bond_order": 0.92, "charge": -0.16}]}], "barrier": {"at_25_C_kJ_per_mol": {"ωB97M-V": 102.3, "PBE0-D3(BJ)": 108.6, "r²SCAN-D4": 102.1, "LC-ωPBE-D3(BJ)": 113.3, "ωB97M-V in C-PCM": 113.1}, "range_over_the_methods_kJ_per_mol": 11.2, "that_range_as_percent_of_ωB97M-V's_barrier": 11, "by_ωB97M-V_it_runs": "from the separate reactants to saddle 2", "its_parts_by_ωB97M-V_kJ_per_mol": {"energy_in_a_vacuum": 101.1, "the_continuum": -42.5, "zero_point_energy": -6.2, "thermal_enthalpy": 3.7, "minus_T_times_entropy": 46.1}, "the_same_rise_by_the_structures'_B3LYP-D4_kJ_per_mol": 123.6}, "rates": [{"celsius": 25, "barrier_by_ωB97M-V_kJ_per_mol": 102.3, "log10_of_the_rate_per_second_with_1_mol_per_L_of_etchant_with_its_parts_together": {"ωB97M-V": -5.1, "PBE0-D3(BJ)": -6.2, "r²SCAN-D4": -5.1, "LC-ωPBE-D3(BJ)": -7.1, "ωB97M-V in C-PCM": -7.0}}, {"celsius": 80, "barrier_by_ωB97M-V_kJ_per_mol": 111.4, "log10_of_the_rate_per_second_with_1_mol_per_L_of_etchant_with_its_parts_together": {"ωB97M-V": -3.6, "PBE0-D3(BJ)": -4.5, "r²SCAN-D4": -3.6, "LC-ωPBE-D3(BJ)": -5.2, "ωB97M-V in C-PCM": -5.2}}], "net_reaction": {"about": "That bond's reaction with the neutral reagent, between separate molecules in the continuum with no explicit water, each at 1 mol/L but for water, which is pure. Against eight measured equilibria, ωB97M-V's net reactions are 28 kJ/mol (109%) too favourable for the four in which HF replaces a borate's OH, and 6 (47%) off on average for the rest. Against the NBS tables (Wagman et al., J. Phys. Chem. Ref. Data 11, Suppl. 2, 1982), ωB97M-V in SMD hydrates a lone HF 14 kJ/mol (43%) too weakly, and a water 4 kJ/mol (16%) too strongly, which by itself makes the side with HF too high.", "smiles": "F + [SiH3][SiH2][SiH3] >> F[SiH2][SiH3] + [SiH4]", "free_energy_at_25_C_kJ_per_mol": {"ωB97M-V": -104.9, "PBE0-D3(BJ)": -81.4, "r²SCAN-D4": -97.3, "LC-ωPBE-D3(BJ)": -89.7, "CCSD(T)": -98.3, "ωB97M-V in C-PCM": -106.2}, "energy_without_thermal_terms_by_ωB97M-V_kJ_per_mol": -98.1}, "other_saddles_or_held_points": {"about": "These are the structures' own B3LYP-D4 energies, with no thermal terms, above the reactants' complex. None is on the paths above.", "list": [{"between": ["the reactants' complex", "the products' complex"], "is_a_saddle": true, "energy_kJ_per_mol": 101.1, "changing_bonds_ang": ["Si–Si 3.31", "Si–H 1.96", "O–H 1.15", "O–H 1.60"]}, {"between": ["the products' complex", "an intermediate with the bond broken and a new group on the centre"], "is_a_saddle": true, "energy_kJ_per_mol": 104.6, "changing_bonds_ang": ["Si–H 2.14", "O–H 1.24", "O–H 1.06", "O–H 1.19"]}, {"between": ["intermediate 1", "an intermediate with the bond broken and a new group on the centre"], "is_a_saddle": false, "energy_kJ_per_mol": 104.7, "changing_bonds_ang": ["Si–Si 3.82"]}]}, "starts_in_the_search": 8135, "series": ["Si–SiH₃, with H or SiH₃ on the centre, in which what changes is the number of SiH₃ groups on the centre", "Si(SiH₃)–SiH₃, with H or OH on the centre, in which what changes is the number of OH groups on the centre", "Si(SiH₃)–SiH₃, with H or F on the centre, in which what changes is the number of F groups on the centre", "MH₂ with two M′H₃ groups, one of which leaves, in which what changes is the elements M and M′", "SiH₂(SiH₃)–SiH₃ with each etchant"], "structures_ang": {"the separate cluster": ["Si 0.111 -1.782 0.814", "Si -0.860 0.305 0.353", "Si 0.521 1.559 -1.073", "H 0.327 -2.533 -0.451", "H 1.427 -1.596 1.481", "H -0.759 -2.597 1.703", "H -2.189 0.105 -0.289", "H -1.071 1.049 1.626", "H -0.070 2.893 -1.359", "H 0.709 0.839 -2.360", "H 1.854 1.757 -0.445"], "the reactants' complex": ["Si 0.729 1.081 -1.983", "Si 1.466 1.873 0.099", "Si 3.443 0.761 0.709", "F -1.722 3.656 -0.216", "C -2.395 -1.532 -1.689", "C -1.390 -1.597 -0.579", "O -0.658 -2.685 -0.577", "O -1.253 -0.701 0.262", "O 1.176 -2.877 1.252", "O 0.044 -0.886 2.709", "O -2.791 1.521 0.353", "H 1.597 1.646 -3.052", "H -0.676 1.468 -2.268", "H 0.837 -0.399 -2.046", "H 0.441 1.663 1.153", "H 1.742 3.333 0.006", "H 4.530 1.078 -0.257", "H 3.896 1.160 2.069", "H 3.234 -0.710 0.701", "H -2.128 2.778 0.023", "H -1.869 -1.592 -2.654", "H -3.064 -2.405 -1.623", "H -2.976 -0.605 -1.634", "H -3.124 1.535 1.264", "H 2.033 -2.606 0.887", "H -0.436 -0.718 1.866", "H 0.050 -2.705 0.160", "H 0.551 -0.077 2.874", "H 0.936 -2.168 1.900", "H -2.220 0.711 0.290"], "saddle 1": ["Si 0.904 0.963 -1.853", "Si 1.090 2.096 0.192", "Si 3.228 1.008 0.716", "F -0.589 2.987 -0.125", "C -2.826 -1.572 -1.620", "C -1.690 -1.627 -0.656", "O -0.947 -2.649 -0.612", "O -1.443 -0.644 0.129", "O 0.967 -2.533 0.873", "O 0.406 -0.875 2.852", "O -2.677 1.486 -0.145", "H 1.947 1.483 -2.786", "H -0.402 1.065 -2.563", "H 1.193 -0.489 -1.677", "H 0.445 1.564 1.430", "H 1.688 3.461 0.225", "H 4.357 1.319 -0.227", "H 3.781 1.378 2.065", "H 3.199 -0.494 0.746", "H -1.912 2.134 -0.117", "H -2.635 -0.755 -2.333", "H -2.927 -2.523 -2.155", "H -3.753 -1.329 -1.080", "H -3.233 1.690 0.623", "H 1.715 -2.138 0.392", "H 0.287 0.011 2.467", "H -0.039 -2.568 0.110", "H 1.133 -0.773 3.487", "H 0.778 -1.905 1.636", "H -2.047 0.227 0.006"], "intermediate 1": ["Si -0.337 1.501 1.045", "Si -2.062 0.011 1.598", "Si -3.749 1.446 0.536", "F -0.802 -1.206 2.408", "C 4.354 0.783 -0.434", "C 3.115 -0.052 -0.527", "O 2.302 0.065 -1.449", "O 2.967 -0.899 0.469", "O 0.252 -1.458 -1.708", "O -1.911 -0.264 -2.421", "O 0.701 -2.299 0.662", "H -0.621 2.824 1.674", "H 1.045 1.120 1.447", "H -0.321 1.734 -0.427", "H -2.407 -1.120 0.689", "H -2.698 0.094 2.942", "H -5.149 0.905 0.605", "H -3.528 1.629 -0.945", "H -3.881 2.856 1.037", "H 0.116 -1.926 1.391", "H 5.217 0.157 -0.164", "H 4.212 1.519 0.375", "H 4.536 1.310 -1.378", "H -0.617 -0.958 -1.911", "H 0.239 -1.873 -0.778", "H 1.035 -0.804 -1.654", "H -2.267 0.464 -1.881", "H -2.644 -0.897 -2.496", "H 0.803 -3.248 0.831", "H 2.103 -1.414 0.461"], "saddle 2": ["Si 0.171 1.490 1.278", "Si 0.194 -0.620 2.308", "Si -2.973 -0.356 1.904", "F 1.794 -0.780 2.793", "C 1.071 0.362 -2.868", "C 1.683 -0.192 -1.619", "O 1.057 -0.877 -0.805", "O 2.940 0.132 -1.419", "O -2.519 0.793 -2.261", "O -1.557 -1.114 -0.745", "O 3.902 -0.644 0.891", "H -0.597 1.552 0.014", "H -0.403 2.475 2.232", "H 1.574 1.902 0.993", "H -0.537 -0.666 3.596", "H -0.012 -1.847 1.521", "H -2.890 0.874 2.772", "H -3.345 -1.416 2.911", "H -4.299 -0.123 1.215", "H 4.308 -1.524 0.847", "H 1.831 0.566 -3.633", "H 0.579 1.313 -2.602", "H 0.302 -0.322 -3.248", "H -1.925 -0.397 -1.358", "H -2.372 0.636 -3.207", "H -2.013 1.598 -2.063", "H -1.898 -0.830 0.311", "H -0.551 -1.052 -0.812", "H 3.212 -0.718 1.577", "H 3.276 -0.213 -0.524"], "the products' complex": ["Si -0.231 0.552 -3.928", "Si -0.780 1.162 -1.729", "Si -0.295 2.443 2.335", "F -1.114 2.788 -1.787", "C -1.477 -1.430 3.298", "C -0.661 -1.310 2.045", "O 0.508 -0.931 2.034", "O -1.323 -1.637 0.951", "O 2.406 -1.656 -1.679", "O -0.240 -1.386 -1.430", "O 2.659 -0.084 0.522", "H 1.184 0.102 -3.998", "H -1.103 -0.557 -4.396", "H -0.401 1.703 -4.855", "H 0.336 1.094 -0.767", "H -2.038 0.590 -1.206", "H -0.712 3.867 2.395", "H -1.326 1.665 1.608", "H -0.157 1.919 3.715", "H 2.476 0.839 0.289", "H -1.952 -2.421 3.345", "H -0.852 -1.262 4.183", "H -2.283 -0.679 3.267", "H 1.003 2.343 1.628", "H 2.604 -1.050 -0.919", "H 2.673 -1.166 -2.472", "H 0.735 -1.558 -1.561", "H -0.705 -2.026 -1.992", "H -0.785 -1.533 0.103", "H 1.853 -0.379 1.002"]}, "run_times": ["search by a learned potential (OrbMol-v2) plus a model of solvation (30 atoms): 739 s on 32 vCPUs (AMD EPYC).", "convergence of saddles, with the descents to their ends, by B3LYP-D4 in C-PCM water, in PySCF, 6 runs (30 atoms): 471 to 1,051 s each on 8 vCPUs (AMD EPYC).", "relaxation of the lowest candidates by B3LYP-D4 in C-PCM water, in PySCF, 4 runs (30 atoms): 447 to 554 s each on 8 vCPUs (AMD EPYC, Intel Xeon).", "vibrations by B3LYP-D4 in C-PCM water, in PySCF, 6 runs (30 atoms): 450 to 657 s each on 32 vCPUs (AMD EPYC).", "def2-TZVPD single points in PySCF, in four functionals in SMD water, and in ωB97M-V also in C-PCM and a vacuum, 15 runs (2 to 30 atoms): 11 to 1,610 s each on 4 vCPUs (AMD EPYC, Intel Xeon).", "search by a learned potential (OrbMol-v2) plus a model of solvation, 3 runs (11 to 19 atoms): 46 to 799 s each on 16 vCPUs (AMD EPYC).", "relaxation of the lowest candidates by B3LYP-D4 in C-PCM water, in PySCF, 6 runs (2 to 19 atoms): 12 to 205 s each on 4 vCPUs (AMD EPYC, Intel Xeon).", "vibrations by B3LYP-D4 in C-PCM water, in PySCF, 4 runs (2 to 11 atoms): 7 to 121 s each on 4 vCPUs (AMD EPYC).", "vibrations by B3LYP-D4 in C-PCM water, in PySCF, 2 runs (19 atoms): 214 to 224 s each on 16 vCPUs (AMD EPYC).", "search by a learned potential (OrbMol-v2) plus a model of solvation, 3 runs (2 to 8 atoms): 11 to 25 s each on 4 vCPUs (AMD EPYC)."]}